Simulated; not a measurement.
{"property": "adsorption energy", "adsorbate": "Si2H6", "adsorbate_name": "disilane", "adsorbate_formula": "H6Si2", "surface": "Ru(0001), with a full layer of H in fcc hollows", "series": ["Adsorption of Si2H6 on Ru(0001), changing how the surface is ended"], "definition": "The energy of the slab with one adsorbate, less those of the relaxed clean slab and the free adsorbate, so that a negative one means binding. It has no zero-point, thermal or spin–orbit term.", "method": "Plane-wave PAW DFT, with a dipole correction and Gaussian smearing of 0.2 eV, extrapolated to none. r²SCAN+rVV10 relaxed the slabs at a cutoff of 570 eV with a shifted 2×2 mesh, and their energies are single points with a shifted 3×3 mesh. rev-vdW-DF2 and vdW-DF2 each relaxed the lowest structure and its references again, with no search of its own (so a looser form may be lower in it) and with the slab scaled to its own lattice, at 510 eV (570 for vdW-DF2). The free adsorbate is in a box, at Γ with 0.01 eV of smearing. The DFT code's cutoffs are the middle of a smooth edge, and its single points have its search for lower electronic states. The slab's runs have no spin.", "slab": "The slab was cut from the bulk crystal, with 4 atomic layers. The lowest 2 are held at the bulk's places. Its cell has 64 Ru and 16 H, and one adsorbate on one side, which is 0.99 per nm².", "search": "The learned potential PET-MAD with D3 and another learned potential proposed poses from 240 starts and 48 further moves. DFT took a few steps in 10 trials, and went on to relax 4. The search was for the whole molecule, and didn't look for its reactions, whose products may lie much lower. Starts were put in contact, so a barrier may lie between the gas and a structure here.", "known_errors": "This sort of face wasn't checked against measurements. On others r²SCAN+rVV10 mostly bound small adsorbates too strongly, with mean errors of 23% for atoms, radicals and CO on bare metals, 31% for other molecules there and 41% on bare conducting compounds. Against the RPA on its own structures, on Cu, Ru, Mo and TiN, r²SCAN+rVV10 bound molecules more strongly by 0.42 eV on average (44%, in 38 cases), and atoms and radicals by 0.45 eV (12%, in 17). rev-vdW-DF2 did so by 21% and 13%. In 70 random cases, two searches that were at least as thorough as this one differed by over 0.05 eV in five (by up to 1.2 eV, or about 50%), and in a sixth only one of them found a minimum with the molecule whole. So a lower structure is missed in a few per cent or more. In 25 cases, 1.3 to 2 times the area moved the energy by 0.02 eV on average (1%), and 0.19 at most. On ten metallic faces two more held layers moved CO's and O's energies by 0.06 eV on average (2%), and by 0.13 at most.", "adsorption_energy_eV": {"r²SCAN+rVV10": -0.32, "rev-vdW-DF2": -0.29, "vdW-DF2": -0.28}, "agreement": "The 3 functionals agree on the sign. They span 0.04 eV, or 12% of r²SCAN+rVV10's value.", "in_r²SCAN+rVV10": {"geometry": {"about": "A bond here is a distance within 0.4 Å of the sum of two covalent radii, or 0.3 Å with H.", "binding": "No atom of it is within bonding distance of the surface, and it has no ordinary hydrogen bond.", "pair_that_comes_nearest_to_a_bond_ang": {"adsorbate H to surface Ru": 3.38}, "height_of_its_lowest_Si_over_the_outermost_Ru_ang": 4.08, "its_most_changed_bonds_free_and_adsorbed_ang": {"Si–Si": [[2.335, 2.352]], "Si–H": [[1.485, 1.486], [1.485, 1.486], [1.485, 1.486], [1.485, 1.486]]}, "largest_move_in_the_slab_but_for_H_ang": {"Ru": 0.0}, "shortest_distance_to_its_periodic_images_ang": 6.62}, "parts_of_the_energy_eV": {"straining_the_slab": 0.0, "straining_the_adsorbate": 0.05, "joining_the_two_in_those_shapes": -0.37}, "rVV10's_term_within_the_whole_eV": -0.28, "bader_charges_e": {"warning": "Some basins in these runs were ill defined or lay off the nuclei, so these charges are less sure than usual.", "net_on_the_adsorbate's_atoms": -0.01}, "dipole_of_the_free_adsorbate_debye": 0.0, "work_function_clean_and_covered_eV": [5.08, 5.05], "d_band_centre_of_the_clean_site_from_the_fermi_level_eV": {"Ru": -1.82}, "structure": {"about": "In Å, from the slab's nearest atom, with z along the outward normal.", "cell_ang": [[10.788, 0.0, 0.0], [-5.394, 9.343, 0.0], [0.0, 0.0, 28.0]], "adsorbate": ["Si -0.01 -3.28 3.06", "H -1.22 -3.79 2.37", "H 1.19 -3.80 2.35", "H 0.00 -3.81 4.45", "Si -0.01 -0.93 3.12", "H 1.21 -0.37 2.47", "H -0.02 -0.47 4.54", "H -1.20 -0.37 2.44"], "nearest_atoms_of_the_slab": ["H 0.00 0.00 0.00", "H 1.34 -2.32 0.01", "H 0.00 -4.68 0.00", "H -1.34 -2.32 0.01", "H -2.70 0.00 0.01", "H 2.70 0.00 0.01", "H 2.70 -4.67 0.01", "H -2.70 -4.67 0.01", "Ru 1.35 -3.89 -1.02", "Ru -1.35 -3.89 -1.02", "H -1.35 2.34 0.02", "Ru -1.35 0.79 -1.02", "H 1.35 2.34 0.02", "Ru 1.35 0.79 -1.02", "Ru 0.00 -1.55 -1.02"]}}, "as_the_other_functionals_relaxed_it": {"rev-vdW-DF2": {"lattice_longer_by_percent": 0.5, "distance_from_its_H_to_Ru_ang": 3.45}, "vdW-DF2": {"lattice_longer_by_percent": 3.6, "distance_from_its_H_to_Ru_ang": 3.56}}, "orbital_levels_from_the_vacuum_eV": {"about": "An empty level within 1.2 eV of the vacuum is left out.", "r²SCAN+rVV10": {"free_adsorbate": {"highest_filled": -7.5}}}, "runs_below": "They are those on the slab with its adsorbate, and any that ran out of memory. The references' had like inputs, and are left out with their warnings. The first steps were stopped after six on purpose, which the DFT code can call a failure.", "run_times": ["relaxations with a learned potential, and not DFT (88 atoms): 20 s on one shared H100.", "search for poses with the learned potential PET-MAD-S 1.6.0 and D3 (88 atoms): 1,231 s on 16 vCPUs (AMD EPYC).", "r²SCAN+rVV10 first steps from several poses in the DFT code, 3 runs (88 atoms): 561 to 1,839 s each on 8 vCPUs (AMD EPYC, Intel Xeon).", "r²SCAN+rVV10 relaxation, 3 runs (88 atoms): 98 to 118 s each on 8 vCPUs (AMD EPYC).", "r²SCAN+rVV10 single point, 4 runs (88 atoms): 361 to 616 s each on 8 vCPUs (AMD EPYC).", "rev-vdW-DF2 relaxation (88 atoms): 229 s on 8 vCPUs (AMD EPYC).", "rev-vdW-DF2 single point (88 atoms): 121 s on 8 vCPUs (AMD EPYC).", "vdW-DF2 relaxation (88 atoms): 442 s on 8 vCPUs (AMD EPYC).", "vdW-DF2 single point (88 atoms): 112 s on 8 vCPUs (AMD EPYC)."]}